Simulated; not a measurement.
{"formula": "(H3O)Al(H5O2)F5·2H2O", "space_group": "Pc", "property": "electronic permittivity and Born charges", "method": {"name": "HSE06 perturbation theory, with the ions held, on the structure from r²SCAN+rVV10", "program": "dft", "known_error": "In our tests of HSE06 on 19 crystals without moments, the electronic permittivity was typically 2% from the measured one, and at worst 35% too low, but no tested crystal was molecular or hydrogen-bonded."}, "notes": ["The indices and the reflectance, at normal incidence, hold well below the gap and above the vibrations, and the polarisability is by Clausius and Mossotti's relation. A single permittivity is a mean over directions, and the single index and the reflectance follow from the mean electronic permittivity. The principal indices are listed lowest first, and the birefringence is their spread.", "Tensors have x along a and y in the plane of a and b, and a Born tensor is that of the atom at its site's listed position, with a row for each direction of the field. An element's sites are numbered in the structure's order.", "The structure's stability wasn't tested in HSE06.", "The remaining notes are on the crystal's structure and ground state.", "The gap in r²SCAN+rVV10 is typically 20 to 30% too narrow, by our tests."], "values": {"electronic_permittivity": 1.98, "refractive_index": 1.41, "principal_refractive_indices": [1.386, 1.407, 1.427], "birefringence": 0.042, "reflectance_below_the_gap": 0.029, "electronic_polarisability_Å3_per_formula_unit": 10.7, "electronic_permittivity_tensor": [[1.98, 0, -0.01], [0, 1.92, 0], [-0.01, 0, 2.04]], "born_charges_e": [{"site": "Al", "mean": 2.92, "tensor": [[2.84, 0, 0.02], [-0.01, 2.98, -0.02], [-0.07, 0, 2.93]]}, {"site": "O1", "mean": -1.12, "tensor": [[-1.25, 0.31, -0.13], [0.37, -0.87, 0.15], [-0.12, 0.12, -1.23]]}, {"site": "O2", "mean": -1.12, "tensor": [[-0.99, -0.17, 0.07], [-0.17, -0.96, -0.21], [0.12, -0.26, -1.4]]}, {"site": "O3", "mean": -1.12, "tensor": [[-1.22, -0.02, 0.17], [-0.03, -0.85, 0.06], [0.16, 0.07, -1.29]]}, {"site": "O4", "mean": -1.18, "tensor": [[-1.01, 0.28, 0.12], [0.28, -0.95, 0.18], [0.15, 0.22, -1.58]]}, {"site": "O5", "mean": -1.11, "tensor": [[-1.25, -0.3, -0.14], [-0.37, -0.86, -0.16], [-0.12, -0.13, -1.22]]}, {"site": "H1", "mean": 0.65, "tensor": [[0.46, -0.13, -0.25], [-0.11, 0.6, 0.42], [-0.2, 0.4, 0.88]]}, {"site": "H2", "mean": 0.66, "tensor": [[0.36, 0.1, -0.09], [0.12, 0.54, -0.38], [-0.13, -0.4, 1.08]]}, {"site": "H3", "mean": 0.61, "tensor": [[0.98, 0.31, 0.13], [0.33, 0.53, 0.07], [0.17, 0.09, 0.32]]}, {"site": "H4", "mean": 0.58, "tensor": [[0.88, 0.27, 0.13], [0.28, 0.46, 0.07], [0.13, 0.07, 0.38]]}, {"site": "H5", "mean": 0.59, "tensor": [[0.49, 0.11, -0.26], [0.1, 0.46, -0.26], [-0.28, -0.31, 0.81]]}, {"site": "H6", "mean": 0.91, "tensor": [[0.32, 0.06, 0.02], [0.08, 0.72, -0.7], [-0.01, -0.84, 1.7]]}, {"site": "H7", "mean": 0.75, "tensor": [[0.58, -0.21, -0.43], [-0.19, 0.56, 0.45], [-0.44, 0.5, 1.1]]}, {"site": "H8", "mean": 0.58, "tensor": [[0.86, -0.29, 0.15], [-0.29, 0.47, -0.07], [0.17, -0.08, 0.41]]}, {"site": "H9", "mean": 0.71, "tensor": [[1.16, -0.42, 0.18], [-0.45, 0.62, -0.09], [0.2, -0.1, 0.34]]}, {"site": "H10", "mean": 0.66, "tensor": [[0.35, -0.09, -0.07], [-0.11, 0.53, 0.38], [-0.11, 0.4, 1.1]]}, {"site": "H11", "mean": 0.63, "tensor": [[0.48, 0.13, -0.26], [0.11, 0.58, -0.4], [-0.21, -0.37, 0.84]]}, {"site": "H12", "mean": 0.93, "tensor": [[1.58, 0.61, 0.58], [0.74, 0.69, 0.33], [0.58, 0.28, 0.53]]}, {"site": "F1", "mean": -1.12, "tensor": [[-1.1, -0.22, -0.07], [-0.2, -0.91, 0.19], [-0.15, 0.14, -1.37]]}, {"site": "F2", "mean": -1.12, "tensor": [[-1.34, 0.09, 0.11], [0.09, -0.89, 0.22], [0.16, 0.23, -1.14]]}, {"site": "F3", "mean": -1.12, "tensor": [[-1.33, -0.09, 0.09], [-0.1, -0.88, -0.22], [0.12, -0.24, -1.15]]}, {"site": "F4", "mean": -1.13, "tensor": [[-1.16, 0.27, -0.08], [0.26, -0.92, -0.16], [-0.14, -0.12, -1.32]]}, {"site": "F5", "mean": -1.04, "tensor": [[-0.71, 0, 0], [0, -1.66, 0], [0.02, 0, -0.75]]}]}, "structure": {"cell": {"a": 7.798, "b": 3.635, "c": 13.51, "beta": 108.46}, "sites": [["Al", "2a", -0.0009, 0.017, 0.0008], ["O", "2a", 0.1544, 0.3878, 0.7855], ["O", "2a", 0.4704, 0.3087, 0.1751], ["O", "2a", 0.5001, 0.3542, 0.4966], ["O", "2a", 0.5375, 0.3173, 0.8339], ["O", "2a", 0.8506, 0.3864, 0.216], ["H", "2a", 0.1671, 0.2188, 0.7307], ["H", "2a", 0.1678, 0.2412, 0.8497], ["H", "2a", 0.3463, 0.2109, 0.1543], ["H", "2a", 0.3911, 0.2003, 0.4792], ["H", "2a", 0.4849, 0.4365, 0.1142], ["H", "2a", 0.5065, 0.4831, 0.7632], ["H", "2a", 0.5217, 0.4548, 0.8956], ["H", "2a", 0.606, 0.1915, 0.519], ["H", "2a", 0.6623, 0.2133, 0.8515], ["H", "2a", 0.8336, 0.2431, 0.1509], ["H", "2a", 0.8326, 0.2178, 0.2692], ["H", "2a", 1.003, 0.4964, 0.251], ["F", "2a", 0.1501, 0.0231, 0.1316], ["F", "2a", 0.1887, 0.0199, 0.952], ["F", "2a", 0.8067, 0.0243, 0.0477], ["F", "2a", 0.8437, 0.0244, 0.8693], ["F", "2a", 0.9975, 0.4809, 0.4997]], "relaxed_in": "r²SCAN+rVV10", "starting_structure": "a calculated one from the Materials Project"}, "ground_state": {"method": "r²SCAN+rVV10", "program": "dft", "energy_above_hull_meV_per_atom": 0, "magnetic_order": "none"}, "run_times": {"this_property": ["HSE06 single point (46 atoms, 8 k-points): 14 s on 16 vCPUs (AMD EPYC).", "HSE06 DFPT permittivity and Born charges with their ground state (46 atoms, 8 k-points, further k-points of its own for the field's response): 77 s on 16 vCPUs (AMD EPYC).", "Together these used 24 vCPU-minutes."]}}